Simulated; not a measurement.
{"formula": "LiNpSn2Cl8", "space_group": "P-1", "property": "electric field gradients and quadrupole couplings", "method": {"name": "r²SCAN+U (U = 1 eV on Np)", "program": "dft", "known_error": "In our tests on 74 crystals, none a known magnet or with a U, 83 quadrupole couplings lay typically 10% from the measured ones, but small ones can be far off, and in four salts with nearly degenerate d orbitals Fe's Mössbauer splittings were mostly 1.6 to 3 times too large."}, "notes": ["The gradients are for atoms at rest. Vzz is the tensor's principal value of largest size. A coupling is the size of eQVzz/h, for the isotope's tabulated quadrupole moment Q (Stone, IAEA, INDC(NDS)-0833, 2021). A site's number counts its element's sites in the structure's order.", "Spin–orbit coupling is left out, which can move the gradients at and beside Np and Sn. In our tests it moved some heavy elements' by next to nothing, and Bi's in Bi₂Se₃ by over half.", "The gradients are those of the magnetic state, whose order, uneven filling of the orbitals or slight distortion can give a site a gradient or an asymmetry that the structure's symmetry forbids. Where it makes a site's atoms differ, the largest is given. An NQR line leaves out the hyperfine field of that order, which would split it.", "The remaining notes are on the crystal's structure and ground state.", "The ground state's moments on neptunium are the spins alone, without the orbital moments that spin–orbit coupling brings. The real moments on neptunium, and their order, may be quite different, or they may vanish.", "With spin–orbit coupling a gap in r²SCAN+U is usually too narrow, so it needn't be nearer the real one than the gap without.", "r²SCAN+U can choose the wrong magnetic order, or give one to a crystal that really has none."], "caution": "Some of these results are doubtful; see the notes after them.", "structure": {"cell": {"a": 6.401, "b": 6.322, "c": 8.674, "alpha": 91.33, "beta": 87.12, "gamma": 91.03}, "sites": [["Li", "1a", 0, 0, 0], ["Np", "1b", 0, 0, 0.5], ["Sn", "2i", 0.4986, 0.5185, 0.7649], ["Cl", "2i", 0.1632, 0.8428, 0.7628], ["Cl", "2i", 0.2839, 0.8543, 0.2688], ["Cl", "2i", 0.2412, 0.3573, 0.5456], ["Cl", "2i", 0.2587, 0.3389, 0.9704]], "relaxed_in": "r²SCAN+U (U = 1 eV on Np)", "starting_structure": "a calculated one from the Alexandria database"}, "values": {"sites": {"Li": {"Vzz_1e21_V_per_m2": -0.144, "asymmetry": 0.88, "isotope": "7Li", "quadrupole_coupling_size_MHz": 0.139, "highest_NQR_line_MHz": 0.078}, "Np": {"Vzz_1e21_V_per_m2": null}, "Sn": {"Vzz_1e21_V_per_m2": -10.4, "asymmetry": 0.14}, "Cl1": {"Vzz_1e21_V_per_m2": -5.88, "asymmetry": 0.5, "Vzz_axis": "at 87° to its shortest bond (to Li)", "isotope": "35Cl", "quadrupole_coupling_size_MHz": 11.6, "highest_NQR_line_MHz": 6.04}, "Cl2": {"Vzz_1e21_V_per_m2": 7.73, "asymmetry": 0.43, "Vzz_axis": "at 13° to its shortest bond (to Sn)", "isotope": "35Cl", "quadrupole_coupling_size_MHz": 15.3, "highest_NQR_line_MHz": 7.87}, "Cl3": {"Vzz_1e21_V_per_m2": 7.43, "asymmetry": 0.57, "Vzz_axis": "at 13° to its shortest bond (to Sn)", "isotope": "35Cl", "quadrupole_coupling_size_MHz": 14.7, "highest_NQR_line_MHz": 7.72}, "Cl4": {"Vzz_1e21_V_per_m2": 9.4, "asymmetry": 0.84, "Vzz_axis": "towards a neighbouring Sn", "isotope": "35Cl", "quadrupole_coupling_size_MHz": 18.6, "highest_NQR_line_MHz": 10.3}}}, "ground_state": {"method": "r²SCAN+U", "program": "dft", "energy_above_hull_meV_per_atom": 68, "magnetic_order": "ferromagnetic", "kind_of_order_is_decided_in_this_method": false}, "notes_on_the_results": {"notes": ["In 10²¹ V/m², Vzz comes out as −22.9 (asymmetry 0.84) at Np. That isn't given as a value, since the f shell may be partly filled, and this calculation can't be relied on for which of its orbitals are filled.", "By Löwdin's projections, Cl2's p orbital along the axis of Vzz holds 1.71 electrons, and the two across it 1.88 each on average; Cl3's p orbital along the axis of Vzz holds 1.71 electrons, and the two across it 1.86 each on average; Cl4's p orbital along the axis of Vzz holds 1.71 electrons, and the two across it 1.89 each on average. These counts move charge from anions to cations, so they compare only between sites with like neighbours, and to about 0.03 electron. In our tests an imbalance of under 0.2 electron followed the gradient poorly.", "Where the asymmetry is near 1, Vzz's sign and axis say little.", "The remaining notes are on the crystal's structure and ground state.", "The crystal's relaxation moved far from the starting structure.", "The magnetic order is undecided, since the lowest states are too close to rank with confidence.", "The gap depends on the order: in r²SCAN+U and on the same k-points, another state, with opposed spins and no net moment, has a gap that is 0.08 eV wider.", "The electrons with a U may settle in several states, and this is the lowest that a search found in this cell."]}, "run_times": {"this_property": ["r²SCAN+U single point with electric field gradients (12 atoms, 108 k-points, spin-polarised): 98 s on 16 vCPUs (Intel Xeon).", "r²SCAN+U single point (12 atoms, 108 k-points, spin-polarised): 1.8 min on 16 vCPUs (Intel Xeon).", "Together these used 55 vCPU-minutes."]}}